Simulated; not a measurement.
{"formula": "SmRhSn", "space_group": "P-62m", "property": "dilute substitutional solute", "of": {"solute": "Zn"}, "method": {"name": "r²SCAN supercell, relaxed in a fixed cell and corrected for its strain", "program": "our DFT code", "known_error": "In pure non-magnetic metals, plain r²SCAN missed 22 measured heats of solution by 0.13 eV on average and up to 0.5, 32 changes of volume by 0.6 Å³ and up to 3.8, with transition metals' the worst, and 18 bindings with a vacancy by 0.07 eV and up to 0.2, and all three heats at saturation were 0.3 to 0.7 eV too high; no compound was checked."}, "notes": ["One atom of Zn took the place of one of Sn or Rh or Sm in a supercell of 54 atoms that repeats every 10.9 Å, and the atoms were relaxed in the fixed cell. Each of four unlike sites was calculated.", "No site between the atoms was calculated. Each cell was relaxed again after the Zn had been pushed 0.3 Å off its place, so that no symmetry could hold it. That gained no more than 0.02 eV. A lower form may still have been missed. Zero-point motion and the entropy of vibrations are left out. The 4f electrons of Sm are held in the core, so their moments are left out, and their number can't change.", "An element's sites are numbered in the order in which the structure lists them.", "The values leave out spin–orbit coupling.", "The remaining notes are on the crystal's structure and ground state.", "Sm is calculated as trivalent, with its 4f electrons held in the core, so their moment and levels are left out. Its PAW file is pslibrary's, regenerated with an added f projector that was set by agreement with VASP.", "The ground state's values with spin–orbit coupling are our DFT code's without it, plus the changes that VASP finds in r²SCAN, since our DFT code can't add it with our PAW files that hold 4f electrons in the core."], "caution": "The crystal's structure or ground state is in some doubt; see the notes after the results.", "values": {"replaces": "Sn", "heat_of_solution_from_its_element_eV": -0.41, "chemical_potential_of_the_replaced_atom_for_that_heat_from_its_element_eV": -1.19, "replaces_at_saturation": "Rh", "site_at_saturation": ["Rh", "2d", "1/3", "2/3", 0.5], "heat_of_solution_at_saturation_eV": 0.04, "change_of_volume_Å3_per_solute_atom": -6.5}, "structure": {"cell": {"a": 7.551, "c": 3.948}, "sites": [["Sm", "3f", 0.4101, 0, 0], ["Rh", "1a", 0, 0, 0], ["Rh", "2d", "1/3", "2/3", 0.5], ["Sn", "3g", 0.7438, 0, 0.5]], "relaxed_in": "r²SCAN", "starting_structure": "a calculated one from the Materials Project"}, "ground_state": {"method": "r²SCAN", "program": "our DFT code", "energy_above_hull_meV_per_atom": 0, "magnetic_order_without_4f_moments": "none"}, "notes_on_the_results": {"notes": ["Its heat of solution on Sn is −0.41 eV, counted from hcp Zn (space group P6_3/mmc), so dissolving it gives off heat. That is for the growth of the host that favours the solute most, with a chemical potential, counted from the element at 0 K, of −1.19 eV for Sn, in equilibrium with solid Sm₂Rh₂Sn from Alexandria. The heat would be −0.36 eV on Rh2, 0.12 eV on Rh1 and 0.82 eV on Sm, in the growth that favours each. So those differences needn't be site preferences. The Zn prefers the site of Sn to that of Rh2 by 0.45 eV where the host is grown poorest in Sn, the site of Rh2 to that of Sn by 0.79 eV where it is poorest in Rh, and the site of Rh2 to that of Sn by 0.10 eV where it is poorest in Sm. At saturation the heat on Rh2 is 0.04 eV, with chemical potentials, counted from the elements at 0 K, of −0.23 eV for Zn and −0.86 eV for Rh, in equilibrium with solid SmZnSn from the Materials Project. The higher the heat at saturation, the less dissolves.", "With the Zn on Sn, relaxing moves the nearest atoms: 4 Rh by between 0.17 Å inwards and 0.04 Å outwards; 2 Sm by under 0.01 Å. The Zn ends 0.10 Å off the site, and as nearest neighbours has 4 Rh at 2.66 to 2.83 Å and 2 Sm at 3.10 to 3.14 Å. By the cell's stress and the host's bulk modulus, each atom of Zn would shrink the crystal by 6.5 Å³, or 30% of a mean atom's volume. This state has no moments, and no run started with one on the solute.", "On Rh2 the Zn would change the volume by +4.0 Å³, and has 3 Sn at 2.85 Å and 6 Sm at 3.11 Å. On Rh1 it would change the volume by +3.4 Å³, and has 6 Sn at 2.81 Å and 3 Sm at 3.08 Å. On Sm it would change the volume by −11.3 Å³, and has 5 Rh at 2.85 Å and 6 Sn at 3.21 to 3.25 Å.", "The remaining notes are on the crystal's structure and ground state.", "Learned potentials relaxed some other structures of this formula and put them higher, and DFT didn't calculate them, so one may still be lower."]}, "run_times": {"this_property": ["Choice of a supercell: 3 s on 16 vCPUs (AMD EPYC).", "Our DFT code, r²SCAN single point, 11 runs: from 43 s (54 atoms, 3×3×3 k-mesh, spin-polarised) to 7.5 min (54 atoms, 175 k-points) on 16 vCPUs, summing to 33 min.", "Our DFT code, r²SCAN relaxation in a fixed cell, 12 runs (54 atoms, 3×3×3 k-mesh): from 29 s (5 steps) to 4.2 min (6 steps) on 16 vCPUs, summing to 26 min.", "Together these used 16 vCPU-hours.", "Its runs, timed or not, include those on the perfect crystal, but not any shared ones behind its elements' energies and its competing phases."]}}